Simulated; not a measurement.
{"material": "amorphous SiO₂/largely crystalline HfO₂ with an oxide layer of 75% Li and 25% Pr", "family": "dipole layers between amorphous silica and largely crystalline hafnia", "design": {"dopant": "Pr", "codopant": "Li", "share": 75}, "added_cations_1e14_per_cm2": {"Li": 5.44, "Pr": 1.81}, "method": "Learned potentials made this structure. NEP89 quenched the two films, and PET-MAD relaxed them, and then, with every mass set to 25 u, melted the middle of the stack at 5000 K, held it at 3200 K for 4.5 ps, cooled it to 1400 K in 9 ps and then to 100 K, and relaxed it. r²SCAN in our DFT code at 500 eV (PAW, Γ point, dipole correction) then relaxed it for up to 12 steps, towards 0.12 eV/Å. Atoms tagged 0 stayed where the potentials put them, and those tagged 2 moved as one body. The undoped stacks' and crystalline oxides' values were calculated beforehand in our DFT code, with the same PAW files. A threshold shift is the vacuum step of a blank, which is the same stack with a layer of HfO₂, less this stack's. The learned potential is poor for open 4f shells, so it melted La in place of Pr, and only the DFT relaxation tells the two apart. There Pr is trivalent, with its 4f electrons held in the core, so their levels are left out of the gap.", "check_against_measurements": "This method missed its check: for six elements, differences between mean shifts were 0.32 V off, where 0.25 was allowed and predicting no change gives 0.44. That supports a large change's direction, and not its size. The other quantities are unchecked. No measured shift was compared for Li. No measured shift was compared for Pr.", "limits": "There is no silicon channel, gate metal or fixed charge, and the layer was put at the interface by hand. The potentials have no explicit long-range electrostatics. PET-MAD's energies favour large dipoles more than r²SCAN's do, so it probably exaggerates differences between layers. The slab's free faces can set its gap. The melt's height is fixed by an assumed volume for each oxide, which the added thickness mostly repeats.", "note": "This is one small glass. Its step scatters from glass to glass by 0.6 to 1.2 V, depending on the layer, so only the mean of many is a prediction. A state's shares are as our DFT code divides it among the atoms, and another division would give other shares.", "caution": "Some of these results are doubtful; see the notes after them.", "zero_of_the_shifts": "The blank only adds HfO₂ to HfO₂, which should shift nothing, yet its vacuum step lies 0.26 ± 0.05 V from that of the stack with no layer, for an unknown cause. So the zero of these shifts is unsure by about that much, and those from the blank were mostly more negative than the measured ones.", "threshold_shift_of_all_cells_V": {"mean": -0.906, "standard_error": 0.068, "cells": 128, "mean_from_the_stack_with_no_layer": -0.641}, "r2SCAN": {"vacuum_step_hafnia_less_silica_eV": 0.309, "slab_gap_eV": 3.893, "highest_filled_state_shares": {"O": 0.95, "Si": 0.0, "Hf": 0.05, "Pr": 0.0, "Li": 0.0}, "lowest_empty_state_shares": {"O": 0.67, "Si": 0.3, "Hf": 0.01, "Pr": 0.0, "Li": 0.02}, "threshold_shift_V": -1.316, "largest_force_left_eV_per_angstrom": 0.102, "dopants": {"Li": {"effective_coordination_number": 3.11, "oxygen_bond_angstrom": 1.937, "share_of_its_oxygens_on_Si": 0.67, "share_of_its_oxygens_on_Hf": 0.56}, "Pr": {"effective_coordination_number": 5.79, "oxygen_bond_angstrom": 2.455, "share_of_its_oxygens_on_Si": 0.46, "share_of_its_oxygens_on_Hf": 0.69}}, "Si_O_Si_bridges": 40, "oxygens_on_one_Si": 17, "O_O_bonds": 0}, "structure_from_the_learned_potentials": {"cell_angstrom": [10.5, 10.5, 28.0], "elements": "O Si O Si O O O O O O Si O Si O O O O Si O Si O O O Si O O Si O O O O Si Si Si O O Si O Si O O O O O O O Si Si Si O Si O Si Si O Si O O O O Si O Si Si O O O O O O Si O O Hf O O Hf Hf Hf Hf O Hf O O Hf O Hf Hf Hf Hf O Hf O O O Hf O O Hf Hf O O O O O O O O O O O Hf Hf O O O O O Hf O Hf Hf O Hf Hf O O O Hf O O O O O O O Hf O O O O O O O O O Pr Li Li O O Li Li Li O Pr Li O", "tags": "01110011101001001010010001100110000011100011000111010000011110111111101121121222211212222111122112211222212212121121222121121112222112111112121111111111111111", "positions_angstrom": [[3.092, 1.121, 7.644], [2.785, 9.355, 10.84], [5.402, 6.116, 9.618], [6.14, 9.066, 11.222], [2.183, 6.984, 5.853], [3.866, 6.94, 7.894], [1.954, 2.426, 9.483], [2.008, 7.948, 10.425], [4.665, 4.948, 17.848], [9.058, 6.115, 8.562], [6.428, 1.395, 18.041], [5.565, 9.463, 7.486], [1.804, 0.98, 8.61], [7.887, 5.866, 10.774], [3.583, 2.873, 5.83], [0.832, 9.074, 6.492], [9.063, 1.096, 10.017], [8.568, 6.41, 7.052], [2.112, 10.31, 9.666], [7.041, 9.083, 8.047], [3.903, 4.361, 8.127], [1.903, 0.931, 14.469], [1.005, 6.893, 8.165], [4.42, 4.039, 6.613], [9.868, 6.897, 6.162], [6.15, 7.454, 11.791], [8.817, 10.313, 15.368], [9.535, 0.22, 5.483], [8.294, 2.97, 8.113], [0.019, 6.298, 10.573], [5.727, 9.828, 12.592], [8.001, 0.454, 6.016], [0.483, 0.132, 6.218], [3.167, 1.306, 6.039], [6.786, 10.088, 5.278], [8.024, 4.979, 6.429], [5.786, 3.217, 11.414], [5.818, 4.834, 11.86], [9.241, 5.449, 10.021], [7.524, 7.674, 7.294], [7.779, 2.079, 5.838], [0.487, 0.898, 7.665], [6.607, 8.78, 9.557], [8.566, 4.249, 16.986], [7.997, 10.326, 7.545], [5.934, 3.531, 6.82], [3.774, 6.914, 6.249], [8.466, 2.597, 9.703], [2.789, 3.44, 10.521], [2.495, 9.777, 12.361], [7.532, 3.424, 6.761], [6.028, 2.488, 12.798], [3.947, 5.738, 9.0], [5.308, 9.598, 5.889], [4.627, 8.132, 5.538], [0.841, 7.464, 6.641], [4.285, 0.281, 5.471], [7.009, 2.843, 10.391], [7.857, 9.632, 11.369], [10.026, 8.873, 9.794], [9.313, 10.099, 10.778], [4.343, 5.45, 5.785], [0.602, 7.576, 9.698], [6.317, 6.081, 10.956], [9.447, 3.845, 10.178], [4.389, 9.127, 10.547], [2.148, 3.455, 11.98], [2.916, 5.135, 10.128], [7.729, 0.758, 14.628], [1.712, 0.873, 5.407], [2.209, 6.831, 15.032], [8.53, 5.416, 14.422], [3.699, 3.104, 20.715], [6.278, 2.195, 14.746], [4.378, 2.938, 10.649], [8.899, 8.35, 22.67], [0.691, 9.928, 13.782], [10.196, 3.099, 22.298], [2.285, 8.352, 21.197], [4.948, 3.1, 22.299], [6.42, 10.1, 20.907], [6.417, 8.538, 17.274], [6.032, 8.471, 15.34], [8.948, 6.599, 20.712], [9.346, 9.974, 18.666], [8.899, 1.352, 22.669], [10.196, 6.599, 22.297], [10.197, 10.099, 22.298], [7.533, 1.35, 21.194], [9.993, 5.048, 15.613], [5.574, 0.041, 17.845], [3.506, 3.306, 18.545], [2.753, 1.359, 19.041], [8.948, 10.098, 20.712], [3.65, 8.352, 22.673], [6.47, 4.269, 17.4], [10.052, 6.542, 16.886], [3.65, 4.856, 22.674], [2.284, 4.853, 21.198], [1.231, 6.652, 18.388], [7.011, 2.188, 16.748], [0.84, 4.85, 22.72], [3.65, 1.353, 22.672], [8.899, 4.851, 22.67], [1.171, 6.602, 20.909], [0.305, 3.307, 16.668], [8.95, 3.1, 20.711], [6.093, 8.349, 22.718], [10.386, 1.171, 18.221], [6.421, 3.099, 20.909], [5.934, 4.197, 15.412], [4.947, 10.099, 22.299], [1.501, 1.42, 16.484], [2.899, 2.857, 16.731], [6.092, 1.349, 22.72], [5.486, 2.638, 18.526], [1.17, 3.1, 20.91], [1.171, 10.102, 20.91], [7.534, 4.85, 21.194], [7.727, 1.174, 19.017], [2.283, 1.351, 21.198], [8.678, 6.493, 18.471], [7.7, 8.372, 18.994], [7.533, 8.35, 21.195], [3.536, 9.865, 18.519], [2.342, 4.939, 19.077], [2.573, 10.257, 16.867], [3.699, 10.101, 20.714], [4.947, 6.599, 22.298], [6.42, 6.599, 20.907], [3.699, 6.603, 20.714], [7.554, 4.841, 19.12], [10.321, 10.336, 12.009], [0.841, 8.35, 22.722], [9.233, 9.181, 14.284], [8.289, 9.799, 16.855], [9.671, 3.286, 18.362], [7.053, 6.539, 17.092], [10.273, 5.11, 18.929], [0.841, 1.349, 22.722], [1.147, 5.679, 14.465], [6.092, 4.849, 22.72], [2.317, 8.301, 19.096], [2.215, 6.588, 16.671], [4.714, 8.216, 18.118], [10.287, 0.494, 15.534], [4.124, 9.632, 14.329], [1.524, 5.074, 12.621], [3.744, 5.13, 16.178], [1.72, 8.338, 14.569], [10.23, 8.171, 18.725], [7.555, 10.011, 13.195], [4.393, 6.533, 18.935], [4.658, 8.5, 8.856], [3.758, 6.58, 14.614], [6.443, 6.316, 14.421], [2.558, 2.188, 13.258], [4.737, 1.17, 14.983]]}, "structure_after_r2SCAN": {"cell_angstrom": [10.5, 10.5, 28.0], "elements": "O Si O Si O O O O O O Si O Si O O O O Si O Si O O O Si O O Si O O O O Si Si Si O O Si O Si O O O O O O O Si Si Si O Si O Si Si O Si O O O O Si O Si Si O O O O O O Si O O Hf O O Hf Hf Hf Hf O Hf O O Hf O Hf Hf Hf Hf O Hf O O O Hf O O Hf Hf O O O O O O O O O O O Hf Hf O O O O O Hf O Hf Hf O Hf Hf O O O Hf O O O O O O O Hf O O O O O O O O O Pr Li Li O O Li Li Li O Pr Li O", "tags": "01110011101001001010010001100110000011100011000111010000011110111111101121121222211212222111122112211222212212121121222121121112222112111112121111111111111111", "positions_angstrom": [[3.092, 1.121, 7.644], [2.786, 9.324, 10.786], [5.411, 6.115, 9.581], [6.112, 9.047, 11.182], [2.183, 6.984, 5.853], [3.866, 6.94, 7.894], [1.908, 2.438, 9.443], [1.97, 7.935, 10.413], [4.583, 4.908, 17.536], [9.058, 6.115, 8.562], [6.369, 1.358, 17.734], [5.565, 9.463, 7.486], [1.804, 0.98, 8.61], [7.87, 5.856, 10.746], [3.583, 2.873, 5.83], [0.832, 9.074, 6.492], [9.01, 1.089, 9.988], [8.568, 6.41, 7.052], [2.12, 10.293, 9.628], [7.041, 9.083, 8.047], [3.903, 4.361, 8.127], [1.888, 0.923, 14.329], [1.005, 6.893, 8.165], [4.42, 4.039, 6.613], [9.868, 6.897, 6.162], [6.134, 7.433, 11.77], [8.821, 10.284, 15.159], [9.535, 0.22, 5.483], [8.294, 2.97, 8.113], [0.012, 6.282, 10.57], [5.682, 9.862, 12.491], [8.001, 0.454, 6.016], [0.483, 0.132, 6.218], [3.167, 1.306, 6.039], [6.786, 10.088, 5.278], [8.024, 4.979, 6.429], [5.724, 3.209, 11.302], [5.776, 4.812, 11.803], [9.23, 5.437, 10.019], [7.524, 7.674, 7.294], [7.779, 2.079, 5.838], [0.487, 0.898, 7.665], [6.596, 8.749, 9.534], [8.498, 4.362, 16.697], [7.997, 10.326, 7.545], [5.934, 3.531, 6.82], [3.774, 6.914, 6.249], [8.448, 2.595, 9.695], [2.748, 3.454, 10.467], [2.517, 9.776, 12.29], [7.532, 3.424, 6.761], [5.892, 2.385, 12.623], [3.947, 5.738, 9.0], [5.308, 9.598, 5.889], [4.627, 8.132, 5.538], [0.841, 7.464, 6.641], [4.285, 0.281, 5.471], [6.968, 2.874, 10.304], [7.854, 9.588, 11.318], [9.988, 8.847, 9.729], [9.291, 10.084, 10.734], [4.343, 5.45, 5.785], [0.571, 7.569, 9.682], [6.307, 6.065, 10.929], [9.436, 3.834, 10.18], [4.372, 9.052, 10.483], [2.11, 3.491, 11.916], [2.875, 5.163, 10.094], [7.796, 0.774, 14.392], [1.712, 0.873, 5.407], [2.206, 6.758, 14.778], [8.471, 5.373, 14.111], [3.579, 3.049, 20.386], [6.3, 2.166, 14.541], [4.332, 2.97, 10.51], [8.78, 8.295, 22.341], [0.709, 9.9, 13.659], [10.076, 3.044, 21.969], [2.165, 8.296, 20.868], [4.828, 3.044, 21.97], [6.3, 10.044, 20.579], [6.355, 8.511, 16.992], [5.962, 8.483, 15.059], [8.829, 6.543, 20.383], [9.276, 9.918, 18.386], [8.779, 1.297, 22.341], [10.076, 6.544, 21.969], [10.078, 10.043, 21.97], [7.414, 1.294, 20.865], [9.93, 5.006, 15.28], [5.519, -0.0, 17.533], [3.434, 3.298, 18.229], [2.59, 1.327, 18.606], [8.828, 10.043, 20.384], [3.531, 8.297, 22.344], [6.395, 4.248, 17.114], [10.026, 6.506, 16.567], [3.53, 4.801, 22.345], [2.164, 4.797, 20.869], [1.141, 6.598, 18.064], [7.085, 2.195, 16.528], [0.721, 4.794, 22.391], [3.53, 1.298, 22.343], [8.78, 4.796, 22.342], [1.051, 6.546, 20.58], [0.157, 3.218, 16.365], [8.83, 3.045, 20.382], [5.973, 8.294, 22.389], [10.302, 1.136, 18.0], [6.302, 3.044, 20.58], [5.859, 4.139, 15.137], [4.828, 10.044, 21.97], [1.468, 1.386, 16.388], [2.786, 2.928, 16.408], [5.972, 1.294, 22.392], [5.388, 2.58, 18.179], [1.051, 3.045, 20.582], [1.051, 10.046, 20.581], [7.415, 4.794, 20.865], [7.627, 1.104, 18.735], [2.163, 1.296, 20.869], [8.608, 6.429, 18.126], [7.614, 8.307, 18.683], [7.414, 8.295, 20.866], [3.486, 9.786, 18.209], [2.249, 4.892, 18.756], [2.602, 10.165, 16.525], [3.579, 10.046, 20.385], [4.827, 6.544, 21.969], [6.3, 6.544, 20.578], [3.58, 6.547, 20.385], [7.47, 4.778, 18.806], [10.36, 10.345, 11.889], [0.722, 8.295, 22.393], [9.237, 9.143, 14.09], [8.204, 9.766, 16.595], [9.533, 3.261, 18.055], [6.946, 6.506, 16.76], [10.183, 5.054, 18.631], [0.722, 1.294, 22.393], [1.112, 5.67, 14.173], [5.972, 4.793, 22.391], [2.228, 8.257, 18.759], [2.207, 6.482, 16.4], [4.645, 8.164, 17.809], [10.306, 0.389, 15.414], [4.028, 9.684, 14.244], [1.47, 5.198, 12.318], [3.662, 4.867, 15.815], [1.748, 8.292, 14.383], [10.134, 8.109, 18.422], [7.48, 9.901, 13.13], [4.202, 6.485, 18.562], [4.713, 8.431, 8.833], [3.739, 6.47, 14.326], [6.319, 6.293, 14.243], [2.501, 2.328, 13.294], [4.788, 1.18, 14.944]]}, "notes_on_the_results": {"known_limit": "Where our DFT code holds a lanthanide's 4f shell in the core, it uses pslibrary's PAW files with an added f projector. That projector was set by agreement with VASP, so a repeat in VASP isn't wholly independent. "}, "run_times": ["melt and quench of 2 cells with the learned potential PET-MAD, 64 runs (158 atoms): 2,025 to 6,160 s each on 4 vCPUs (AMD EPYC, Intel Xeon).", "r²SCAN relaxation in our DFT code, 128 runs (158 atoms): 114 to 981 s each on 16 vCPUs (AMD EPYC, Intel Xeon).", "HSE06 single point in our DFT code, 4 runs (158 atoms): 711 to 928 s each on 16 vCPUs (Intel Xeon)."]}